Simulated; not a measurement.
{"material": "amorphous Ge₃₇Sn₁₃Te₂₉Se₂₁", "nominal_atomic_percent": {"Ge": 37.0, "Se": 21.0, "Sn": 13.0, "Te": 29.0}, "how_its_cells_were_made": "A learned potential (a NEP) cooled 6 melts of about 100 atoms (starting temperature 1200 K) at 0.7 to 2.1 K/ps, under 0.3 GPa, and another, PET-MAD, annealed them. VASP, in r²SCAN+rVV10 without spin, then relaxed each glass's atoms and volume at 0 K. The melts were cooled under a load, which was chosen to bring six trial glasses near their measured densities. So fast a quench leaves more disorder than a real glass has, and the composition may really crystallise or unmix.", "cell": "Number 5 of 6. One cell's values scatter about the glass's.", "atoms_in_the_cell": {"Ge": 37, "Se": 21, "Sn": 13, "Te": 29}, "structure": {"method": "A learned potential's quench, last relaxed in r²SCAN+rVV10 by our DFT code.", "cubic_cell_side_angstrom": 14.348, "positions_angstrom": {"Ge": [[12.07, 13.76, 7.44], [2.25, 8.07, 14.23], [7.94, 1.78, 9.67], [3.26, 5.74, 13.6], [10.5, 0.98, 13.03], [7.92, 9.43, 9.64], [14.19, 0.3, 14.29], [12.99, 6.73, 3.14], [4.77, 9.89, 6.88], [13.84, 7.08, 10.56], [8.09, 1.33, 13.52], [6.93, 12.01, 3.23], [6.86, 1.81, 2.72], [4.53, 12.39, 9.8], [8.5, 12.84, 10.39], [0.16, 7.8, 12.84], [7.01, 1.37, 7.23], [9.55, 4.12, 2.65], [6.89, 4.27, 1.9], [1.4, 9.46, 10.41], [5.4, 13.92, 6.67], [12.38, 10.8, 4.45], [1.4, 4.09, 12.22], [2.4, 8.04, 4.03], [11.77, 4.65, 3.72], [12.6, 11.8, 1.99], [12.95, 8.39, 4.99], [10.66, 5.19, 5.82], [9.69, 6.2, 9.17], [11.09, 10.14, 10.91], [4.58, 4.08, 4.93], [9.63, 4.89, 13.39], [0.32, 11.22, 11.83], [11.26, 1.26, 5.67], [9.4, 11.93, 3.19], [4.81, 9.32, 2.89], [5.16, 13.36, 4.3]], "Se": [[5.42, 6.55, 12.62], [10.9, 13.63, 2.51], [13.56, 9.04, 9.23], [7.61, 0.12, 1.15], [3.43, 9.88, 13.22], [13.24, 9.87, 13.28], [9.68, 10.84, 8.84], [4.6, 1.07, 3.27], [13.57, 5.88, 13.93], [13.99, 0.95, 7.59], [7.37, 3.64, 13.86], [3.25, 0.04, 7.6], [9.59, 6.22, 1.23], [5.69, 3.37, 7.27], [10.12, 11.14, 5.32], [0.13, 13.46, 2.25], [2.32, 2.99, 5.25], [6.11, 11.92, 7.84], [0.81, 8.51, 5.94], [6.32, 7.4, 2.24], [6.55, 10.07, 4.65]], "Sn": [[3.99, 1.72, 14.23], [13.59, 3.72, 8.69], [0.86, 0.05, 10.01], [8.51, 8.07, 3.87], [2.37, 12.0, 1.54], [11.82, 12.96, 13.6], [11.95, 7.61, 0.8], [0.99, 5.48, 6.04], [4.23, 8.53, 10.99], [5.05, 5.15, 10.25], [7.39, 8.84, 0.17], [3.02, 2.77, 7.86], [1.26, 14.29, 5.36]], "Te": [[13.8, 2.21, 11.22], [10.31, 0.74, 10.27], [6.24, 10.7, 11.25], [1.04, 9.39, 1.91], [1.73, 13.23, 12.91], [6.5, 0.44, 11.56], [10.71, 3.17, 7.51], [4.15, 4.29, 1.35], [5.84, 11.26, 0.98], [9.34, 11.7, 12.69], [13.78, 11.99, 6.37], [9.14, 7.83, 11.3], [9.8, 9.9, 1.6], [8.18, 5.14, 4.94], [12.74, 12.65, 10.64], [6.56, 8.01, 7.98], [1.09, 5.83, 3.07], [11.33, 3.02, 0.03], [12.95, 2.36, 3.95], [8.43, 0.97, 4.93], [3.66, 2.75, 11.4], [7.99, 4.29, 10.46], [11.19, 7.56, 6.81], [3.78, 6.29, 6.29], [3.07, 11.82, 4.5], [1.59, 5.72, 9.8], [2.56, 10.96, 8.57], [1.28, 2.42, 0.58], [11.84, 5.31, 10.62]]}}, "density": {"method": "The volume that VASP's r²SCAN+rVV10 gave after the learned potential's quench.", "known_error": "It was about 4% under the measured density in 32 chalcogenide glasses and films.", "g_per_cm3": 5.39}, "thermal_conductivity": {"method": "Calculated by the harmonic theory of Allen and Feldman, in r²SCAN+rVV10 without spin, by our plane-wave PAW DFT code. That relaxed the cell's atoms again at its volume, to 0.003 eV/Å, and found its force constants by perturbation theory, at 300 eV and Γ. They were interpolated to 4×4×4 wavevectors. The long-ranged forces of the Born charges are left out in this cell, where the filled and empty levels at that k-point, which may be a defect's, lie within 0.5 eV, and the levels there are smeared by 0.05 eV. A mode's diffusivity sums its couplings to the others by the heat flux, and we gave that sum's delta function a Gaussian's standard deviation of 0.34 meV, which is four spacings of the lower half of the modes. The modes have Bose–Einstein statistics, and the structure is frozen at every temperature. Anharmonicity, the long free paths of sound waves, any electrons' heat and a film's interfaces are left out.", "known_error": "It usually reads low, and it failed its check on changes. For about 35 chalcogenide glasses and films at room temperature, it gave a median of about 0.75 of the measured value, and 0.6 to 1.15 for eight in ten. Most bulk selenides read about 0.7, as did Ge₂Sb₂Te₅, the best-measured film, while one laboratory's films and two Te-rich glasses mostly read high. It followed the changes among bulk Ge–Ga–Se glasses, but among like tellurides it did worse than assuming none. Other temperatures are unchecked, and many such glasses soften or crystallise below 600 K.", "at_300_k_w_per_m_k": 0.161, "along_x_y_and_z_at_300_k_w_per_m_k": [0.163, 0.173, 0.148], "by_temperature_w_per_m_k": {"100 K": 0.148, "150 K": 0.156, "200 K": 0.159, "250 K": 0.16, "300 K": 0.161, "400 K": 0.162, "500 K": 0.162, "600 K": 0.163}}, "notes_on_the_results": {"remarks": ["1 of the 6 melts showed Bragg peaks at first, and ended amorphous only when cooled again, faster."]}, "run_times": ["r²SCAN+rVV10 relaxation, perturbation theory and Allen–Feldman sums in our DFT code (100 atoms): 933 s on 16 vCPUs (AMD EPYC)."]}